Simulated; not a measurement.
{"formula": "K6SrCl8", "space_group": "Fm-3m", "property": "electric field gradients and quadrupole couplings", "method": {"name": "r²SCAN+rVV10", "program": "dft", "known_error": "In our tests on 74 crystals, 83 quadrupole couplings of various elements lay typically 10% from the measured ones, and within 25% four times in five, though small ones can be far off."}, "notes": ["The gradients are for atoms at rest. Vzz is the tensor's principal value of largest size. A coupling is the size of eQVzz/h, for the isotope's tabulated quadrupole moment Q (Stone, IAEA, INDC(NDS)-0833, 2021). A site's number counts its element's sites in the structure's order.", "The remaining notes are on the crystal's structure and ground state.", "The gap of a halide in r²SCAN+rVV10 is typically 25 to 35% too narrow, by our tests."], "structure": {"cell": {"a": 12.483}, "sites": [["K", "24d", 0, 0.25, 0.25], ["Sr", "4a", 0, 0, 0], ["Cl", "8c", 0.25, 0.25, 0.25], ["Cl", "24e", 0.2302, 0, 0]], "relaxed_in": "r²SCAN+rVV10", "starting_structure": "a calculated one from the Alexandria database"}, "values": {"sites": {"K": {"Vzz_1e21_V_per_m2": 0.49, "asymmetry": 0.66, "isotope": "39K", "quadrupole_coupling_size_MHz": 0.717, "highest_NQR_line_MHz": 0.384}, "Sr": {"Vzz_1e21_V_per_m2": 0.0}, "Cl1": {"Vzz_1e21_V_per_m2": 0.0}, "Cl2": {"Vzz_1e21_V_per_m2": 0.046, "asymmetry": 0.0, "Vzz_axis": "along ⟨100⟩ (towards a neighbouring Sr)", "isotope": "35Cl", "quadrupole_coupling_size_MHz": 0.091, "highest_NQR_line_MHz": 0.046}}}, "ground_state": {"method": "r²SCAN+rVV10", "program": "dft", "energy_above_hull_meV_per_atom": 23, "magnetic_order": "none"}, "notes_on_the_results": {"notes": ["By Löwdin's projections, Cl2's p orbital along the axis of Vzz holds 1.89 electrons, and the two across it 1.91 each on average. These counts move charge from anions to cations, so they compare only between sites with like neighbours, and to about 0.03 electron. In our tests an imbalance of under 0.2 electron followed the gradient poorly."]}, "run_times": {"this_property": ["r²SCAN+rVV10 single point with electric field gradients (15 atoms, 5×5×5 k-mesh): 17 s on 4 vCPUs (Intel Xeon).", "r²SCAN+rVV10 single point (15 atoms, 5×5×5 k-mesh): 21 s on 4 vCPUs (Intel Xeon).", "Together these used 2.5 vCPU-minutes."]}}